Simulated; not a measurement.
{"title": "On β-PbF₂(111), one Pb atom takes 2 Cl in exchange for the surface's halide", "sort": "ligand exchange", "process": "A model of a step in thermal atomic layer etching. Materials and reagents are varied systematically, so this pair needn't be a known or workable etch.", "surface": "β-PbF₂(111). The reacting atom is one of the top Pb atoms, chosen for its low coordination. It starts with 7 F as neighbours, of which no F is terminal.", "notation": "Each energy is that of its equation's right side less the left, so it's negative where energy is released. What isn't in square brackets is a gas.", "series": [{"series": "On fluorides and fluorinated surfaces, a metal atom takes 2 Cl in exchange for the surface's halide", "what_changes": "the surface", "here": "β-PbF₂(111)"}, {"series": "On the (111) face of a fluorite difluoride, a metal atom takes 2 Cl in exchange for the surface's halide", "what_changes": "the compound", "here": "PbF₂"}, {"series": "On β-PbF₂(111), one Pb atom takes 2 of an anionic ligand in exchange for the surface's halide", "what_changes": "the ligand", "here": "Cl"}, {"series": "On β-PbF₂(111), one Pb atom takes one Cl after another", "what_changes": "their number", "here": 2}, {"series": "On fluorides and fluorinated surfaces, a metal atom takes as many Cl as its valence", "what_changes": "the surface", "here": "β-PbF₂(111)"}], "method": {"slab": "The slab was cut from the crystal, at r²SCAN+rVV10's lattice, as a stoichiometric and nonpolar one whose ending the learned potential PET-MAD chose. Both its sides were relaxed in r²SCAN+rVV10 before its lowest atoms were held. For this record DFT relaxed all but the 18 held atoms of the slab's 81 (Pb₂₇F₅₄), in a periodic cell of 12.50 by 12.50 Å at 60° (1.35 nm²) that is 27.5 Å high.", "dft": "Plane-wave PAW DFT in our DFT code, with a cutoff of 570 eV (around which the plane waves fade out), the Γ point alone, Gaussian smearing of 0.02 eV and a dipole correction. Each gas is one molecule in a box, at the same cutoff. Structures were converged on r²SCAN+rVV10's own forces, to 0.03 eV/Å unless a doubt says otherwise, by our optimiser, in which a learned potential only chooses the next point. Each energy is then a single point with a search for lower electronic states, magnetic ones included. The values in HSE06-D3(BJ), rev-vdW-DF2, RPBE and ωB97M-V are such single points on r²SCAN+rVV10's structures, and not those methods' own minima or saddles. RPBE has no dispersion term, so can put a state that dispersion binds, as it does a large adsorbed molecule, far too high.", "search": "Each changed surface was searched with the potential PET-MAD-S 1.6, learned from r²SCAN without spin, with D3(BJ) added, in 144 to 528 relaxations from random starts, short hot dynamics, ligands placed anew and hops of anions. Only forms in which every ligand is whole and bonded to the reacting atom, and no other metal atom has moved by over 1.6 Å, were counted. Those counts include a deeper search, from new starts and with more moves of anions, for the surface with 2 Cl on its Pb atom and 2 F fewer and the surface without its Pb atom and 2 F. The vacancy was also searched without the limit on moves, which gained 0.1 eV at most. Molecules' shapes and spins were searched with the learned potential OrbMol-v2. DFT relaxed the lowest one or few of each, and its own lowest is given. A lower form may exist.", "crystal": "The bulk crystal is PbF₂ in the space group Fm-3m, relaxed in r²SCAN+rVV10, with a 6×6×6 mesh of k-points."}, "known_errors": ["This sort missed our check against the temperatures at which chlorosilanes and TiCl₄ begin to etch fluoride powders, which tests only an order. Over 17 cases, the energy of an atom's whole removal from one flat face in r²SCAN+rVV10 put 28 of 38 like pairs (74%) in the measured order, where the mark was 75% and chance gives 50%. Those cases rest on seven slabs, and no other ligand or sort of surface was tested.", "A search with twice the effort and another seed led DFT to a form of one of the changed surfaces over 0.1 eV lower in 11 of 46 repeated cases (by up to 1.33 eV). Those repeats were made without any deeper search. On halides, slabs with 1.5 to 2.1 times the atoms changed 12 cases' energies by 0.076 eV on average (2.1% of their mean size), and by at most 0.22. VASP, on the same structures and where it found the same total moments, changed 26 cases' energies by 0.035 eV on average (1.3% of their mean size), and by at most 0.18. A finer k-mesh changed 24 cases' energies by 0.007 eV on average (0.2% of their mean size), and by at most 0.08.", "With two or more ligands on the atom, one search alone can miss a far lower form. ", "Molecules and crystals passed our check of the changes between like cases, against measured or tabulated enthalpies, which include the vibrations that these energies lack. r²SCAN+rVV10's mean errors, with their shares of the enthalpies' mean size, were 0.17 eV (5%) for 19 sublimations of halides, 0.10 eV (9%) for 13 gaseous dimers and adducts, 0.31 eV (33%) for 9 gas reactions that each exchange two to four F for Cl (half of it from InF₃ alone) and 0.33 eV (35%) for 4 reactions that form gaseous acetylacetonates. In the first two groups its values mostly lie above the enthalpies. On r²SCAN+rVV10's structures the four shares were 4, 8, 50 and 52% in HSE06-D3(BJ); 11, 10, 39 and 46% in rev-vdW-DF2; 43, 42, 41 and 53% in RPBE; 4, 5, 35 and 24% in ωB97M-V.", "Energies are electronic ones, extrapolated to no smearing, with no zero-point, thermal or entropy terms and no spin–orbit coupling. They hold for this slab and coverage, and the slab's size wasn't varied for this case.", "These are differences between minima. No barrier was calculated, nor any decomposition of the ligands, and each gas is the one written molecule, though some would condense or form larger ones."], "doubts": ["Some of these results are doubtful; see the notes after them."], "values": [{"quantity": "energy to take up the last ligand from its acid", "definition": "[the surface with 1 Cl on its Pb atom and 1 F fewer] + HCl → [the surface with 2 Cl on its Pb atom and 2 F fewer] + HF", "eV": {"r²SCAN+rVV10": -0.29, "HSE06-D3(BJ)": -0.49, "rev-vdW-DF2": -0.3, "RPBE": -0.26, "ωB97M-V": -0.31}, "agreement": "The 4 methods with dispersion agree on the sign, and span 0.20 eV, or 69% of r²SCAN+rVV10's value. RPBE, without dispersion, has the same sign as r²SCAN+rVV10."}, {"quantity": "energy for the atom to leave with its ligands", "definition": "[the surface with 2 Cl on its Pb atom and 2 F fewer] → [the surface without its Pb atom and 2 F] + PbCl₂", "eV": {"r²SCAN+rVV10": 2.75, "HSE06-D3(BJ)": 2.93, "rev-vdW-DF2": 2.74, "RPBE": 1.67, "ωB97M-V": 2.78}, "agreement": "The 4 methods with dispersion agree on the sign, and span 0.19 eV, or 7% of r²SCAN+rVV10's value. RPBE, without dispersion, has the same sign as r²SCAN+rVV10."}, {"quantity": "energy for the atom to leave as its plain halide", "definition": "[the starting surface] → [the surface without its Pb atom and 2 F] + PbF₂", "eV": {"r²SCAN+rVV10": 2.88, "HSE06-D3(BJ)": 3.24, "rev-vdW-DF2": 3.33, "RPBE": 2.96, "ωB97M-V": 2.92}, "agreement": "The 4 methods with dispersion agree on the sign, and span 0.45 eV, or 16% of r²SCAN+rVV10's value. RPBE, without dispersion, has the same sign as r²SCAN+rVV10."}, {"quantity": "energy of the whole removal from this site", "definition": "[the starting surface] + 2 HCl → [the surface without its Pb atom and 2 F] + PbCl₂ + 2 HF", "eV": {"r²SCAN+rVV10": 2.02, "HSE06-D3(BJ)": 2.19, "rev-vdW-DF2": 2.54, "RPBE": 2.18, "ωB97M-V": 2.05}, "agreement": "The 4 methods with dispersion agree on the sign, and span 0.52 eV, or 26% of r²SCAN+rVV10's value. RPBE, without dispersion, has the same sign as r²SCAN+rVV10."}, {"quantity": "energy of the whole removal from the bulk crystal", "definition": "[one Pb atom's share of the bulk crystal] + 2 HCl → PbCl₂ + 2 HF", "eV": {"r²SCAN+rVV10": 1.75, "HSE06-D3(BJ)": 1.45, "rev-vdW-DF2": 1.51, "RPBE": 0.65, "ωB97M-V": 1.68}, "agreement": "The 4 methods with dispersion agree on the sign, and span 0.30 eV, or 17% of r²SCAN+rVV10's value. RPBE, without dispersion, has the same sign as r²SCAN+rVV10."}, {"quantity": "energy to take up the last ligand from another reagent", "definition": "[the surface with 1 Cl on its Pb atom and 1 F fewer] + SiCl₄ → [the surface with 2 Cl on its Pb atom and 2 F fewer] + SiFCl₃", "eV": {"r²SCAN+rVV10": -0.83, "HSE06-D3(BJ)": -0.92, "rev-vdW-DF2": -0.78, "RPBE": -0.72, "ωB97M-V": -0.83}, "agreement": "The 4 methods with dispersion agree on the sign, and span 0.14 eV, or 17% of r²SCAN+rVV10's value. RPBE, without dispersion, has the same sign as r²SCAN+rVV10."}, {"quantity": "energy of the whole removal from this site by that reagent", "definition": "[the starting surface] + 2 SiCl₄ → [the surface without its Pb atom and 2 F] + PbCl₂ + 2 SiFCl₃", "eV": {"r²SCAN+rVV10": 0.93, "HSE06-D3(BJ)": 1.32, "rev-vdW-DF2": 1.58, "RPBE": 1.26, "ωB97M-V": 1.01}, "agreement": "The 4 methods with dispersion agree on the sign, and span 0.65 eV, or 70% of r²SCAN+rVV10's value. RPBE, without dispersion, has the same sign as r²SCAN+rVV10."}], "notes": ["With 1 Cl, 1 of the surface's own F has gone to a new site, and that state's energy includes this, on which the methods can differ much.", "With 2 Cl, 1 of the surface's own F has gone to a new site, and that state's energy includes this, on which the methods can differ much."], "states": {"about": "All of these are r²SCAN+rVV10's, unless a key names another method. An atom's number is its place in the cell, and a bonded neighbour is any atom within about 1.3 times the sum of the covalent radii. A slab's gap and edges are those of the whole thin slab at its k-points, surface states and underside included, so they aren't the material's own. Where a molecule has no bound empty level, its LUMO is a state of its box. The dipole is the whole cell's, and is positive where its positive end is on top. Numbers differ from state to state. Positions are those of the reacting atom, its ligands and their bonded neighbours, or of the atoms around a vacancy, with the vacuum along +z.", "each": [{"state": "the starting surface", "formula": "Pb₂₇F₅₄", "bonded_neighbours_Å": {"Pb26": "F46 2.46, F64 2.48, F66 2.49, F72 2.50, F51 2.57, F37 2.57, F59 2.57"}, "bonds_that_tie_it_to_the_surface_Å": {"Pb26": [2.46, 2.48, 2.49, 2.5, 2.57, 2.57, 2.57]}, "bader_charges_e": {"Pb26": 1.61}, "gap_eV": {"r²SCAN+rVV10": 4.77, "HSE06-D3(BJ)": 5.63}, "band_edges_from_the_vacuum_eV": {"r²SCAN+rVV10": {"highest_filled": -6.68, "lowest_empty": -1.91}, "HSE06-D3(BJ)": {"highest_filled": -7.22, "lowest_empty": -1.59}}, "dipole_e_Å": 0.02, "positions_Å": "Pb26 4.16 7.22 13.39; F37 2.08 8.42 12.50; F46 4.16 7.21 10.93; F51 6.25 8.42 12.49; F59 4.17 4.81 12.49; F64 4.16 9.62 14.04; F66 2.08 6.01 14.03; F72 6.25 6.01 14.04"}, {"state": "the surface with 1 Cl on its Pb atom and 1 F fewer", "formula": "Pb₂₇ClF₅₃", "other_starts_relaxed_by_dft_lie_higher_by_eV": [0.0, 0.0, 0.11], "bonded_neighbours_Å": {"Pb26": "F71 2.40, F65 2.40, F46 2.46, F37 2.50, F51 2.50, F63 2.59, Cl81 3.04"}, "bonds_that_tie_it_to_the_surface_Å": {"Pb26": [2.4, 2.4, 2.46, 2.5, 2.5, 2.59]}, "ligands'_bonds_to_metal_atoms_Å": ["Cl: Cl81–Pb19 3.05, Cl81–Pb25 3.04, Cl81–Pb26 3.04"], "rise_from_its_starting_place_Å": -0.16, "bader_charges_e": {"Pb26": 1.55, "Cl81": -0.76}, "gap_eV": {"r²SCAN+rVV10": 4.44, "HSE06-D3(BJ)": 5.24}, "dipole_e_Å": -0.02}, {"state": "the surface with 2 Cl on its Pb atom and 2 F fewer", "formula": "Pb₂₇Cl₂F₅₂", "other_starts_relaxed_by_dft_lie_higher_by_eV": [0.0, 0.0, 0.12], "bonded_neighbours_Å": {"Pb26": "F70 2.38, F64 2.38, F51 2.51, F37 2.51, F46 2.55, Cl80 2.91"}, "bonds_that_tie_it_to_the_surface_Å": {"Pb26": [2.38, 2.38, 2.51, 2.51, 2.55]}, "ligands'_bonds_to_metal_atoms_Å": ["Cl: Cl80–Pb26 2.91", "Cl: Cl81–Pb24 2.94, Cl81–Pb26 3.14, Cl81–Pb27 2.94"], "rise_from_its_starting_place_Å": -0.15, "bader_charges_e": {"Pb26": 1.52, "Cl80": -0.74, "Cl81": -0.73, "sum over the ligands": -1.48}, "gap_eV": {"r²SCAN+rVV10": 4.28, "HSE06-D3(BJ)": 5.06}, "band_edges_from_the_vacuum_eV": {"r²SCAN+rVV10": {"highest_filled": -6.81, "lowest_empty": -2.53}, "HSE06-D3(BJ)": {"highest_filled": -7.26, "lowest_empty": -2.2}}, "dipole_e_Å": -0.25, "positions_Å": "Pb24 2.05 10.87 13.39; Pb26 4.16 7.18 13.24; Pb27 6.28 10.87 13.39; F37 2.13 8.46 12.53; F46 4.16 7.37 10.70; F51 6.20 8.46 12.53; F64 2.65 5.69 12.17; F70 5.68 5.69 12.17; Cl80 4.16 4.91 15.07; Cl81 4.16 9.72 15.09"}, {"state": "HCl", "formula": "HCl", "bonded_neighbours_Å": {"H1": "Cl2 1.28"}, "bader_charges_e": {"H1": 0.29, "Cl2": -0.29}}, {"state": "HF", "formula": "HF", "bonded_neighbours_Å": {"H1": "F2 0.92"}, "bader_charges_e": {"H1": 0.72, "F2": -0.72}}, {"state": "the surface without its Pb atom and 2 F", "formula": "Pb₂₆F₅₂", "other_starts_relaxed_by_dft_lie_higher_by_eV": [0.0, 0.25, 0.3, 0.65], "bonded_neighbours_Å": {"F50": "Pb20 2.33, Pb26 2.54, Pb12 2.54", "F45": "Pb12 2.37, Pb16 2.39, Pb5 2.52", "F58": "Pb25 2.28, Pb16 2.54, Pb19 2.54", "F63": "Pb26 2.42, Pb24 2.44", "Pb12": "F45 2.37, F35 2.44, F46 2.49, F50 2.54, F53 2.55, F48 2.58", "Pb26": "F53 2.32, F63 2.42, F42 2.43, F28 2.47, F50 2.54", "Pb16": "F45 2.39, F47 2.47, F58 2.54, F33 2.54, F48 2.55, F57 2.61", "Pb19": "F60 2.29, F57 2.37, F69 2.42, F62 2.50, F67 2.51, F58 2.54"}, "gap_eV": {"r²SCAN+rVV10": 4.49, "HSE06-D3(BJ)": 5.12}, "dipole_e_Å": 0.52, "positions_Å": "Pb12 6.17 8.35 10.04; Pb16 4.12 4.87 10.03; Pb19 6.11 3.58 13.36; Pb26 6.07 10.81 13.14; F45 4.17 7.19 10.60; F50 6.45 8.37 12.56; F58 3.92 4.55 12.54; F63 3.94 10.31 12.09"}, {"state": "PbCl₂", "formula": "PbCl₂", "bonded_neighbours_Å": {"Pb1": "Cl3 2.46, Cl2 2.46"}, "bader_charges_e": {"Pb1": 1.17, "Cl2": -0.59, "Cl3": -0.58}, "homo_lumo_gap_eV": {"r²SCAN+rVV10": 3.74, "HSE06-D3(BJ)": 4.36}, "positions_Å": "Pb1 9.18 8.51 8.78; Cl2 8.90 6.75 7.08; Cl3 6.83 9.26 8.91"}, {"state": "PbF₂", "formula": "PbF₂", "bonded_neighbours_Å": {"Pb1": "F2 2.04, F3 2.04"}, "bader_charges_e": {"Pb1": 1.42, "F3": -0.71}}, {"state": "SiCl₄", "formula": "SiCl₄", "bonded_neighbours_Å": {"Si1": "Cl3 2.02, Cl2 2.02, Cl5 2.02, Cl4 2.02"}, "bader_charges_e": {"Si1": 3.03, "Cl5": -0.76}}, {"state": "SiFCl₃", "formula": "SiCl₃F", "bonded_neighbours_Å": {"Si1": "F2 1.57, Cl3 2.01, Cl4 2.01, Cl5 2.01"}, "bader_charges_e": {"Si1": 3.14, "F2": -0.86, "Cl5": -0.76}}]}, "notes_on_the_results": {"doubts": ["With a first anionic ligand this site rebuilds locally, which in three cases gained only 0.1 to 0.2 eV in r²SCAN+rVV10. The other methods probably differ mostly over that, and not over the exchange. The vacancy rebuilds likewise.", "Against the bulk crystal the vacancy costs 0.27 eV in r²SCAN+rVV10 but 0.74 in HSE06-D3(BJ), so its form may be peculiar to the former."]}, "run_times": ["r²SCAN+rVV10 relaxation in our DFT code, with the learned potential PET-MAD choosing the steps, 18 runs (78 to 81 atoms): 27 to 158 s each on 16 vCPUs (AMD EPYC, Intel Xeon).", "r²SCAN+rVV10 single point in our DFT code, with a search for lower electronic states, 18 runs (78 to 81 atoms): 44 to 149 s each on 16 vCPUs (AMD EPYC, AMD EPYC 9755, Intel Xeon, Intel Xeon 6975P-C).", "search for low forms with the learned potential PET-MAD and D3(BJ), 7 runs (78 to 81 atoms): 880 to 4,477 s each on 16 vCPUs (AMD EPYC, Intel Xeon).", "search for low forms with the learned potential PET-MAD and D3(BJ) (81 atoms): 1,565 s on 32 vCPUs (AMD EPYC).", "rev-vdW-DF2 single point in our DFT code, with a search for lower electronic states, 5 runs (78 to 81 atoms): 28 to 78 s each on 16 vCPUs (AMD EPYC, Intel Xeon, Intel Xeon 6975P-C).", "RPBE single point in our DFT code, with a search for lower electronic states, 5 runs (78 to 81 atoms): 20 to 96 s each on 16 vCPUs (AMD EPYC, Intel Xeon, Intel Xeon 6975P-C).", "HSE06-D3(BJ) single point in our DFT code, with a search for lower electronic states (81 atoms): 15 s on one H200.", "ωB97M-V single point in our DFT code, with a search for lower electronic states (81 atoms): 24 s on one H200.", "HSE06-D3(BJ) single point in our DFT code, with a search for lower electronic states, 2 runs (81 atoms): 13 to 18 s each on one H100.", "ωB97M-V single point in our DFT code, with a search for lower electronic states, 2 runs (81 atoms): 25 to 26 s each on one H100.", "search for a molecule's low forms with the learned potential OrbMol-v2, 6 runs (2 to 5 atoms): 8 to 18 s each on 8 vCPUs (AMD EPYC).", "r²SCAN+rVV10 relaxation of a molecule in our DFT code, with the learned potential OrbMol-v2 choosing the steps, 6 runs (2 to 5 atoms): 12 to 17 s each on 16 vCPUs (AMD EPYC).", "r²SCAN+rVV10 single point of a molecule in our DFT code, with a search for lower electronic states, 6 runs (2 to 5 atoms): 31 to 44 s each on 8 vCPUs (AMD EPYC).", "rev-vdW-DF2 single point of a molecule in our DFT code, with a search for lower electronic states, 6 runs (2 to 5 atoms): 18 to 26 s each on 8 vCPUs (AMD EPYC).", "RPBE single point of a molecule in our DFT code, with a search for lower electronic states, 6 runs (2 to 5 atoms): 9 to 12 s each on 8 vCPUs (AMD EPYC).", "HSE06-D3(BJ) single point of a molecule in our DFT code, with a search for lower electronic states, 6 runs (2 to 5 atoms): 17 to 28 s each on 8 vCPUs (AMD EPYC).", "ωB97M-V single point of a molecule in our DFT code, with a search for lower electronic states, 6 runs (2 to 5 atoms): 59 to 99 s each on 8 vCPUs (AMD EPYC).", "HSE06-D3(BJ) single point in our DFT code, with a search for lower electronic states, 2 runs (78 atoms): 215 to 240 s each on 16 vCPUs (AMD EPYC, Intel Xeon).", "ωB97M-V single point in our DFT code, with a search for lower electronic states, 2 runs (78 atoms): 527 to 696 s each on 16 vCPUs (AMD EPYC).", "r²SCAN+rVV10 single point of the bulk crystal in our DFT code, with a search for lower electronic states (3 atoms): 4 s on 16 vCPUs (AMD EPYC).", "rev-vdW-DF2 single point of the bulk crystal in our DFT code, with a search for lower electronic states (3 atoms): 3 s on 16 vCPUs (AMD EPYC).", "RPBE single point of the bulk crystal in our DFT code, with a search for lower electronic states (3 atoms): 3 s on 16 vCPUs (AMD EPYC).", "HSE06-D3(BJ) single point of the bulk crystal in our DFT code, with a search for lower electronic states (3 atoms): 36 s on 16 vCPUs (AMD EPYC).", "ωB97M-V single point of the bulk crystal in our DFT code, with a search for lower electronic states (3 atoms): 15 s on one H200."]}